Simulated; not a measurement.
{"formula": "ZnBeTe2", "space_group": "Pmn2_1", "property": "point defect", "of": {"defect": "N on Te's site", "site": ["Te", "2a", 0, 0.3887, 0.2672]}, "method": {"name": "HSE06 supercell at one k-point, with the atoms held where r²SCAN+rVV10 left them after a search in PBEsol, and corrected for its size", "program": "VASP 6.6.1, with our DFT code for the band gap and the permittivities, and pydefect 0.10.1 for the correction"}, "notes": ["Only the nearest neighbours are listed, so longer bonds may be left out.", "The remaining notes are on the crystal's structure and ground state.", "The gap in r²SCAN+rVV10 is typically 20 to 30% too narrow, by our tests.", "With spin–orbit coupling a gap in r²SCAN+rVV10 is usually too narrow, so it needn't be nearer the real one than the gap without."], "caution": "Some of these results are doubtful; see the notes after them.", "values": {"host_band_gap_eV": 2.63, "stable_charges": [0, -1], "transition_levels": [{"charges": "0/-1", "above_valence_band_eV": 0.06, "below_conduction_band_eV": 2.56, "kind": "shallow acceptor"}]}, "structure": {"cell": {"a": 4.134, "b": 8.298, "c": 5.859}, "sites": [["Zn", "2a", 0, 0.1342, 0], ["Be", "2a", 0, 0.6169, 0.0014], ["Te", "2a", 0, 0.3887, 0.2672], ["Te", "2a", 0, 0.8625, 0.229]], "relaxed_in": "r²SCAN+rVV10", "starting_structure": "a calculated one from the Alexandria database"}, "ground_state": {"method": "r²SCAN+rVV10", "program": "our DFT code", "energy_above_hull_meV_per_atom": 13, "magnetic_order": "none"}, "notes_on_the_results": {"notes": ["Charges from +1 to −1 were calculated, in a supercell of 48 atoms whose images lie 10.2 Å apart. There, at one mean-value k-point, away from Γ, VASP relaxed ten defect structures with PBEsol, and then, with r²SCAN+rVV10, the best at each charge that the defect held. A relaxation stops, often at its first step in the second functional, once it is predicted to gain under 4 meV more in the first or 8 meV in the second, and that gain is counted. One that runs out of steps may have up to 50 meV left. The size correction (after Kumagai and Oba) uses a static permittivity of 9.2 to 9.4 by axis. Of two sites it is on the one that is lowest at a charge of −1, by 0.42 eV in PBEsol. Its other charges were started only there, and on another site its levels may differ.", "VASP then ran HSE06 on two of the defect's structures and on the perfect cell, with the atoms held. Those are the states that were stable in r²SCAN or might become so, and the hybrid hasn't tested any other charge. The valence-band top is the perfect cell's highest level, moved by r²SCAN's step from its k-point to the true top, and the gap of 2.6 eV is HSE06's by our DFT code. These values leave out spin–orbit coupling, which narrows the ground state's gap by 0.25 eV.", "As the Fermi level rises through the gap, the defect's charge goes from 0 to −1. (0/−1) is shallow: no deeper state of its hole was found, and a hydrogen-like model with a calculated band mass of 0.4 free-electron masses binds it by roughly 0.063 eV. No positive state was found to be stable in the gap.", "Counting from the valence-band top, the study from r²SCAN+rVV10's energies, in the same gap, has (0/−1) shallow, about 0.063 eV from the valence-band top by a hydrogen-like model.", "At a charge of −1, it has 3 Be at 1.69 Å and 1 Zn at 2.07 Å, where Te had 3 Be at 2.45 to 2.48 Å and 1 Zn at 2.63 Å, and 3 Be atoms have moved 0.8 Å towards the defect's site.", "In HSE06 some of the charge is in a band at a charge of 0, so that state is left out.", "These further numbers aren't settled. A state at a charge of 0 isn't counted, since some of the charge is in a band. If it is counted, then by HSE06's own states, at 0 and −1, (0/−1) lies 0.07 eV inside the valence band. The energy of so spread a hole depends on the cell. At its one k-point, the perfect crystal's highest filled level lies 0.44 eV below the valence-band top, and the hole gains up to 0.11 eV by exchange with itself.", "A shallow level's depth isn't the hybrid's own, since the model takes its mass and permittivity from the study in r²SCAN. HSE06 often makes so wide a gap too narrow, by a few tenths of an eV or, in the widest, by over 2 eV, so levels may lie further from one edge or both than is given, and one just inside the true gap may be missed."], "on_the_method": {"known_error": "Only two deep acceptors' levels were checked, which were 0.06 and 0.13 eV deeper than measured."}}, "run_times": {"this_property": ["Our DFT code, r²SCAN single point, 2 runs (8 atoms): 7 s (48 k-points) and 15 s (210 k-points) on 4 vCPUs (AMD EPYC).", "Our DFT code, r²SCAN single point with band energies, 2 runs (8 atoms, 48 k-points): 13 s (bands at 18 k-points) and 26 s (bands at 87 k-points) on 4 vCPUs (AMD EPYC).", "Our DFT code, HSE06 single point with band energies (8 atoms, 64 k-points, bands at 1 k-point): 46 s on 16 vCPUs (Intel Xeon).", "Our DFT code, r²SCAN single point with band energies (8 atoms, 108 k-points, bands at 4 k-points): 11 s on 4 vCPUs (Intel Xeon).", "Our DFT code, r²SCAN DFPT Γ-point phonons, permittivity and Born charges with their ground state (8 atoms, 80 k-points, 350-point k-mesh for the density and further k-points of its own for the field's response): 74 s on 16 vCPUs (Intel Xeon).", "pydefect, finite-size charge corrections, 10 runs: 2 to 3 s each on 4 vCPUs (AMD EPYC), summing to 22 s.", "Its runs, timed or not, include those on the perfect crystal, and the semilocal search for the defect's structures."]}}